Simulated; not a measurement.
{"formula": "V2CAs", "space_group": "P6_3/mmc", "property": "relaxed structure and ground state", "method": {"name": "PBE0", "program": "dft", "in_general": "The crystal is relaxed with density functional theory in a plane-wave PAW code, using PBE0, a hybrid functional with a quarter of exact exchange, with spin. DFT starts from a learned potential's guess (PET-MAD or PET-OMat) where that lies near the starting structure, and from the starting structure too where the guess goes far. A few collinear magnetic orders are tried wherever a moment survives, and the relaxation keeps the starting symmetry unless such an order lowers it. All this is at 0 K, for perfectly ordered crystals, without zero-point energy, spin–orbit coupling, a Hubbard U or long-range dispersion forces. Here r²SCAN relaxes each crystal first and searches its magnetic orders. PBE0 then relaxes it again on a coarser k-mesh, and its energy is corrected to the usual mesh by the change that r²SCAN shows between the two. In HSE06, where we tested it, that leaves an error of about 2 meV per atom in an insulator, and up to 20 in a metal. Where both functionals give a crystal no moments and a gap of over 0.15 eV, and r²SCAN shows that the coarser mesh displaces its structure, that is corrected in the same way."}, "notes": ["PBE0 began from r²SCAN's result, and ran on a coarser k-mesh. Its energy is corrected to the usual mesh by the change that r²SCAN shows between the two, which in a metal leaves it uncertain by 5 to 20 meV per atom."], "values": {"volume_Å3_per_atom": 11.45, "density_g_per_cm3": 6.85, "formation_energy_eV_per_atom": -0.633, "band_gap_eV": 0.0, "magnetic_order": "none"}, "structure": {"cell": {"a": 3.081, "c": 11.14}, "sites": [["V", "4f", "1/3", "2/3", 0.5916], ["C", "2a", 0, 0, 0], ["As", "2c", "1/3", "2/3", 0.25]], "relaxed_in": "PBE0", "starting_structure": "a calculated one from the Materials Project", "before_relaxation": {"space_group": "P6_3/mmc", "cell": {"a": 3.114, "c": 11.252}, "sites": [["V", "4f", "1/3", "2/3", 0.5919], ["C", "2a", 0, 0, 0], ["As", "2c", "1/3", "2/3", 0.25]]}}, "notes_on_the_results": {"notes": ["Relaxed V₂CAs: space group P6_3/mmc, 8 atoms in the primitive cell, 11.45 Å³ per atom, 6.85 g/cm³", "Neighbours: V has 3 C at 2.05 Å, 3 As at 2.51 Å and 9 V (3 at 2.71 and 6 at 3.08 Å) [VC₃As₃ octahedron, angles 76 to 97°]. C has 6 V at 2.05 Å. As has 6 V at 2.51 Å.", "Formation energy: −0.633 eV per atom, from bcc V (space group Im-3m, ferromagnetic in the lowest state that our search found in PBE0, unlike the real metal), graphite (space group P6_3/mmc) and grey As (space group R-3m).", "Magnetism: no moments. No lower state with moments came from a search in r²SCAN, or from a start with high spins in PBE0.", "r²SCAN had relaxed the crystal to 11.77 Å³ per atom.", "Band gap (PBE0): none, so it is a metal."]}, "run_times": {"this_calculation": ["r²SCAN single point, 12 runs (8 atoms): from 5 s (484 k-points, light settings) to 13 s (484 k-points, spin-polarised, light settings) on 4 vCPUs (AMD EPYC), summing to 95 s.", "r²SCAN single point, 2 runs (16 atoms, 288 k-points, spin-polarised, light settings): 10 to 12 s each on 16 vCPUs (AMD EPYC).", "r²SCAN relaxation (8 atoms, 576 k-points, 5 steps): 10 s on 4 vCPUs (AMD EPYC).", "PBE0 single point, 3 runs (8 atoms, 192 k-points): from 49 s to 5.1 min (spin-polarised) on 16 vCPUs (AMD EPYC), summing to 8.3 min.", "PBE0 relaxation (8 atoms, 192 k-points, 4 steps): 69 s on 16 vCPUs (AMD EPYC).", "Together these used 2.7 vCPU-hours."]}}